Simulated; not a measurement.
{"material": "A free film of brookite (Pbca) TiO2 with (001) faces, 6 layers of cations thick, at its crystal's own lattice, with 2 × (O added as a peroxide) on each face of the cell", "series": ["A free film of brookite (Pbca) TiO2 with (001) faces, 6 layers of cations thick, at its crystal's own lattice, with both faces ended alike. What changes is the ending."], "method": "Plane-wave PAW DFT in VASP 6.6.1, with static nuclei and a 600 eV cutoff, on a neutral periodic film of Ti24O52 with 14 Å of vacuum and a dipole correction. It was cut from the crystal's r²SCAN+rVV10 structure (indexed on a cell of 9.167, 5.441 and 5.123 Å at 90.0°, 90.0° and 90.0°), with a face of 5.441 × 9.167 Å at 90.0°. Energies are on a 2×1 k-mesh that is shifted off Γ. Levels are on a 2×2 one with Γ, which can miss a band's edge, and so are HSE06's energies, as differences from r²SCAN+rVV10's. One-shot HSE06 is HSE06's energy and levels on r²SCAN+rVV10's orbitals, without self-consistency. There is no vibrational energy, substrate or electrode. The learned potential PET-MAD, with an electrostatic term of ours, relaxed 764 arrangements of a face on 2 cuts of the crystal, with the inside held, and then 63 whole films. It also relaxed 1 start made from the forms that like films take at another thickness or strain, in a smaller cell or in a like compound. With steps from PET-MAD, r²SCAN+rVV10 relaxed 8 structures, and this is the lowest that keeps the phase. The others ended +0.01, +0.11, +0.12, +0.12, +0.24, +0.33 and +0.36 eV from it. No larger cell was searched, and no other phase unless this film or a like one fell into it. Every atom was free, with no symmetry. The other functionals' values are single points on that structure and on its crystal's. By our own marks, a film keeps its phase if at most a twentieth of its middle layers' bonds break, as few are new, and as vectors they lie within 0.35 Å of the crystal's on average. A bond that moves by over 1.2 Å counts as broken.", "known_errors": ["We have no measured energy for this sort of ending.", "The crystals' ionisation energies in HSE06, one-shot or self-consistent, against 9 from photoemission on oxides and GaN: 7% off on average (our mark is 10%), and 3 are too large in size; the changes between them are 71% off (mark 50%), and 24 of 27 go the right way. This missed our marks.", "A search with twice the effort, from another seed, found a lower form, by over 0.02 J/m², in 3 of 34 films with an ending or moved ions that keep their phase. The largest gain was 0.09 J/m², or 8% of their mean surface energy.", "The records give the forms so found, but a film with no such start may have missed as much.", "In PBEsol, Quantum ESPRESSO's energies for each area differ from VASP's by 1.1% on average, in 82 of our bare films.", "On average over the 83 of our bare TiO2 films that had both, one-shot HSE06 differs from self-consistent HSE06 by 1.2% in the energy for each area, -0.04 eV (-0.4%) in the ionisation energy and +0.40 eV (+10.1%) in the gap.", "All these functionals put the anatase, brookite and α-PbO₂-type crystals under rutile, but calorimetry has the first two 27 and 7 meV per cation over it (Ranade et al., 2002), so comparisons of TiO2's phases are biased against rutile."], "thickness_at_the_crystal's_density_nm": 1.54, "r²SCAN+rVV10_phase": "Of the 72 bonds that its middle has as cut, it has broken 0, and it has made 0 new. As vectors they lie 0.04 Å from the crystal's. The coordination there is 5.8. So it keeps its phase.", "energies": {"about": "The film's energy over that of its crystal and the gases, for the area of its two faces, so it's their mean. The cell takes up 2 O2, as free molecules at 0 K.", "surface_energy_J_per_m2": {"r²SCAN+rVV10": 1.637, "r²SCAN": 1.489, "PBEsol": 1.283, "LDA": 1.335, "one-shot HSE06": 1.504, "spread_as_percent_of_the_main_value": 22}, "the_compound's_usual_phase": "rutile (P4₂/mnm)", "the_film's_energy_over_that_phase's_crystal_and_the_gases_meV_per_cation": {"r²SCAN+rVV10": 409.0, "r²SCAN": 357.7, "PBEsol": 290.8, "LDA": 314.7, "one-shot HSE06": 347.6}, "its_own_crystal's_part_of_that_meV_per_cation": {"r²SCAN+rVV10": -15.8, "r²SCAN": -28.7, "PBEsol": -41.9, "LDA": -31.7, "one-shot HSE06": -42.7}, "coverage": "4.01 × (O added as a peroxide) per nm²", "energy_of_the_change_from_the_bare_film_eV": {"for": "each (O added as a peroxide)", "r²SCAN+rVV10": 0.504, "r²SCAN": 0.715, "PBEsol": 0.58, "LDA": 0.185, "one-shot HSE06": 1.111, "methods_agree_on_the_sign": "yes"}}, "r²SCAN+rVV10_stress": {"about": "The film's stress beyond its crystal's, as the mean of its two faces. It's positive where a face would shrink, and x is along the cell's first axis."}, "levels_eV": {"the_top's_vacuum_over_the_bottom's": {"r²SCAN+rVV10": 0.08, "PBEsol": 0.08, "LDA": 0.07}, "about_the_edges": "Against the vacuum beside each face. The film's own edges are its last filled and first empty levels, wherever in the film they lie. The crystal's edges are those of the bulk, placed by the mean potential at the middle layers' cations, so they leave out surface states and confinement.", "the_film's_own_edges": {"r²SCAN+rVV10": {"top": {"ionisation_energy": 6.87, "electron_affinity": 4.97}, "bottom": {"ionisation_energy": 6.78, "electron_affinity": 4.89}, "gap": 1.89}, "one-shot HSE06": {"top": {"ionisation_energy": 7.61, "electron_affinity": 4.13}, "bottom": {"ionisation_energy": 7.53, "electron_affinity": 4.04}, "gap": 3.48}}, "the_crystal's_edges": {"r²SCAN+rVV10": {"top": {"ionisation_energy": 7.74, "electron_affinity": 5.02}, "bottom": {"ionisation_energy": 7.66, "electron_affinity": 4.94}, "gap": 2.72}, "one-shot HSE06": {"top": {"ionisation_energy": 8.43, "electron_affinity": 4.19}, "bottom": {"ionisation_energy": 8.35, "electron_affinity": 4.11}, "gap": 4.24}}, "change_in_the_crystal's_ionisation_energy_from_the_bare_film_as_the_faces'_mean": {"r²SCAN+rVV10": -1.13, "one-shot HSE06": -1.14, "methods_agree_on_the_sign": "yes"}, "a_triplet's_energy_over_this_state_in_r²SCAN+rVV10": "about 2.5. "}, "r²SCAN+rVV10_structure": {"about": "Coordinations are Hoppe's effective ones, with their weighted bond lengths. An anion's charge is Bader's, with its hydrogens'. A face's anions are those down to 1.2 Å under its outer layer of cations. As cut, each layer has cations at more than one height, and the spacings are between the layers' mean heights, not between single planes.", "space_group_within_0.05_A": "Pc", "its_cut_leaves_two_like_faces": true, "the_crystal": {"coordination": 5.8, "bond_A": 1.943, "bader_charge_e": 2.35, "anions": ["16 O on 3 cations at 1.96 Å, -1.18 e"]}, "layers_of_cations_from_the_top": {"coordination": [4.8, 5.7, 5.8, 5.8, 5.7, 5.4], "bond_A": [1.923, 1.942, 1.944, 1.945, 1.942, 1.954], "bader_charge_e": [2.29, 2.35, 2.35, 2.35, 2.35, 2.29]}, "spacings_between_them_A": [2.582, 2.558, 2.563, 2.554, 2.591], "their_changes_from_the_crystal's_percent": [0.8, -0.1, 0.1, -0.3, 1.1], "each_face's_anions_and_any_foreign_ones_inside": {"top": ["2 O on 2 cations at 1.83 Å, -1.07 e", "4 O on 3 cations at 1.98 Å, -1.18 e", "4 O of a peroxide on 1 cation at 1.97 Å, -0.59 e"], "bottom": ["2 O on 2 cations at 1.82 Å, -1.06 e", "4 O on 3 cations at 1.99 Å, -1.18 e", "4 O of a peroxide on 2 cations at 2.10 Å, -0.60 e"]}, "cell_A": [[5.441, 0.0, 0.0], [0.0, 9.167, 0.0], [0.0, 0.0, 29.3]], "fractional_positions": {"O": "0.8244 0.7755 0.7607; 0.3244 0.7249 0.7607; 0.5483 0.3002 0.7435; 0.0483 0.2002 0.7434; 0.4045 0.4287 0.7370; 0.9042 0.0719 0.7370; 0.3791 0.9840 0.7132; 0.8792 0.5166 0.7131; 0.0956 0.7806 0.6797; 0.5954 0.7198 0.6797; 0.3708 0.2575 0.6660; 0.8707 0.2432 0.6660; 0.6533 0.0132 0.6458; 0.1536 0.4873 0.6458; 0.1532 0.9948 0.6209; 0.6532 0.5058 0.6209; 0.8941 0.7277 0.5952; 0.3943 0.7731 0.5951; 0.6117 0.2303 0.5812; 0.1118 0.2700 0.5812; 0.8493 0.0086 0.5567; 0.3494 0.4920 0.5567; 0.8501 0.5088 0.5332; 0.3500 0.9919 0.5332; 0.1092 0.7704 0.5080; 0.6091 0.7298 0.5079; 0.3910 0.2701 0.4939; 0.8908 0.2306 0.4938; 0.6512 0.0091 0.4688; 0.1511 0.4913 0.4688; 0.6521 0.5066 0.4451; 0.1522 0.9938 0.4450; 0.8878 0.7310 0.4214; 0.3879 0.7697 0.4213; 0.6022 0.2256 0.4062; 0.1023 0.2745 0.4061; 0.3480 0.4934 0.3808; 0.8478 0.0070 0.3808; 0.3458 0.9851 0.3552; 0.8456 0.5154 0.3551; 0.1372 0.7540 0.3381; 0.6371 0.7463 0.3381; 0.3941 0.2758 0.3211; 0.8941 0.2248 0.3210; 0.1310 0.4941 0.2890; 0.6308 0.0064 0.2889; 0.1219 0.9500 0.2679; 0.6222 0.5506 0.2677; 0.6161 0.7054 0.2563; 0.1162 0.7953 0.2563; 0.6572 0.2643 0.2393; 0.1571 0.2363 0.2393", "Ti": "0.1101 0.8544 0.7371; 0.6101 0.6461 0.7371; 0.5986 0.1429 0.7030; 0.0988 0.3575 0.7030; 0.4037 0.8819 0.6513; 0.9039 0.6184 0.6513; 0.9007 0.1333 0.6126; 0.4007 0.3671 0.6125; 0.5944 0.6299 0.5648; 0.0942 0.8707 0.5648; 0.0978 0.3720 0.5245; 0.5978 0.1286 0.5244; 0.4038 0.8726 0.4777; 0.9040 0.6277 0.4776; 0.9047 0.1312 0.4367; 0.4046 0.3691 0.4366; 0.5978 0.6327 0.3903; 0.0977 0.8680 0.3902; 0.0936 0.3842 0.3497; 0.5937 0.1163 0.3497; 0.8947 0.6495 0.2989; 0.3948 0.8509 0.2989; 0.3808 0.3540 0.2642; 0.8810 0.1463 0.2642"}}, "notes_on_the_results": {"doubts": ["The bare film that its change counts from lies on another cut of the crystal, so that change includes rearranging the film from one cut to the other."]}, "run_times": ["a crystal's r²SCAN+rVV10 relaxation in VASP, with steps from PET-MAD (24 atoms): 976 s on 16 vCPUs (Intel Xeon).", "a search of the faces with the learned potential PET-MAD, 7 runs (72 to 76 atoms): 166 to 376 s each on 16 vCPUs (AMD EPYC, Intel Xeon).", "a film's r²SCAN+rVV10 relaxation in VASP, with steps from PET-MAD, 13 runs (72 to 76 atoms): 941 to 2,469 s each on 16 vCPUs (AMD EPYC, Intel Xeon).", "relaxations with the learned potential PET-MAD, 6 runs (72 to 76 atoms): 18 to 34 s each on 8 vCPUs (AMD EPYC, Intel Xeon).", "a film's single points in VASP, in r²SCAN+rVV10, r²SCAN, PBEsol and the LDA, with Bader's charges by critic2, 2 runs (72 to 76 atoms): 2,172 to 2,976 s each on 16 vCPUs (AMD EPYC).", "a film's r²SCAN+rVV10 single point in VASP, as a triplet (76 atoms): 7,302 s on 16 vCPUs (AMD EPYC).", "a film's one-shot HSE06 single point in VASP, after one in r²SCAN+rVV10, 2 runs (72 to 76 atoms): 1,292 to 1,664 s each on 32 vCPUs (AMD EPYC, Intel Xeon).", "a crystal's single points in VASP, in r²SCAN+rVV10, r²SCAN, PBEsol and the LDA, with Bader's charges by critic2, 2 runs (6 to 24 atoms): 170 to 580 s each on 8 vCPUs (AMD EPYC).", "a crystal's one-shot HSE06 single point in VASP, after one in r²SCAN+rVV10, 2 runs (24 atoms): 318 to 511 s each on 16 vCPUs (AMD EPYC).", "a crystal's single points in VASP, in r²SCAN+rVV10, r²SCAN, PBEsol and the LDA, with Bader's charges by critic2 (24 atoms): 640 s on 16 vCPUs (AMD EPYC).", "a crystal's r²SCAN+rVV10 relaxation in VASP, with steps from PET-MAD (6 atoms): 218 s on 8 vCPUs (AMD EPYC).", "a crystal's one-shot HSE06 single point in VASP, after one in r²SCAN+rVV10 (6 atoms): 351 s on 8 vCPUs (AMD EPYC).", "a molecule's r²SCAN+rVV10 relaxation in VASP, with steps from PET-MAD, and its single points in the other functionals (2 atoms): 832 s on 16 vCPUs (AMD EPYC)."]}